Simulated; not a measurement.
{"formula": "HfAu3", "space_group": "Pmmn", "property": "relaxed structure and ground state", "method": {"name": "PBEsol", "program": "VASP 6.6.1", "in_general": "The crystal is relaxed with density functional theory in VASP, a plane-wave PAW code, using PBEsol, a GGA functional, with spin. DFT starts from a learned potential's guess (PET-MAD or PET-OMat) where that lies near the starting structure, and from the starting structure too where the guess goes far. A few collinear magnetic orders are tried wherever a moment survives, and the relaxation keeps the starting symmetry unless such an order lowers it. All this is at 0 K, for perfectly ordered crystals, without zero-point energy, spin–orbit coupling, a Hubbard U or long-range dispersion forces. VASP gives the energies, forces and stresses, and our own optimiser moves the atoms and the cell, with the stress corrected for the finite cutoff."}, "values": {"volume_Å3_per_atom": 17.53, "density_g_per_cm3": 18.22, "formation_energy_eV_per_atom": -0.53, "band_gap_eV": 0.0, "magnetic_order": "none"}, "structure": {"origin_choice": 2, "cell": {"a": 4.781, "b": 6.002, "c": 4.887}, "sites": [["Hf", "2a", 0.25, 0.25, 0.162], ["Au", "2b", 0.25, 0.75, 0.1584], ["Au", "4e", 0.25, 0.5015, 0.6652]], "relaxed_in": "PBEsol", "starting_structure": "a calculated one from the Materials Project", "before_relaxation": {"space_group": "Pmmn", "origin_choice": 2, "cell": {"a": 4.835, "b": 6.029, "c": 4.912}, "sites": [["Hf", "2a", 0.25, 0.25, 0.1597], ["Au", "2b", 0.25, 0.75, 0.1541], ["Au", "4e", 0.25, 0.5019, 0.6632]]}}, "notes_on_the_results": {"notes": ["Relaxed HfAu₃: space group Pmmn, 8 atoms in the primitive cell, 17.53 Å³ per atom, 18.22 g/cm³", "Neighbours: Hf has 12 Au at 2.86 to 3.00 Å [anticuboctahedron]. Au1 has 8 Au (2 at 2.83, 2 at 2.89 and 4 at 2.96 Å) and 4 Hf (2 at 2.86 and 2 at 3.00 Å) [anticuboctahedron]. Au2 has 8 Au at 2.83 to 3.02 Å and 4 Hf (1 at 2.86, 1 at 2.89 and 2 at 2.94 Å) [anticuboctahedron].", "Formation energy: −0.530 eV per atom, from hcp Hf (space group P6_3/mmc) and fcc Au (space group Fm-3m).", "Magnetism: no moments. No lower state came from starting with parallel spins.", "Band gap (PBEsol): none, so it is a metal. The density of states at the Fermi level, averaged over about 0.1 eV, is 0.41 per eV per atom."]}, "run_times": {"this_calculation": ["VASP, PBEsol single point, 4 runs (8 atoms): from 33 s (36 k-points, spin-polarised, light settings) to 3.8 min (160 k-points, light settings) on 16 vCPUs, summing to 6.6 min.", "The learned potential PET-OMat, finite-difference Hessian to precondition DFT's relaxation, 2 runs (8 atoms): 11 to 14 s each on 4 vCPUs (AMD EPYC).", "VASP, PBEsol relaxation, 2 runs (8 atoms): 3.3 min (150 k-points, 4 steps) and 5.1 min (336 k-points, 3 steps) on 16 vCPUs (Intel Xeon).", "VASP, PBEsol single point with band energies (8 atoms, 336 k-points, bands at 170 k-points): 2.8 min on 16 vCPUs (Intel Xeon).", "Together these used 4.8 vCPU-hours."]}}